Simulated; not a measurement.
{"formula": "CaAg4F6", "space_group": "P1", "property": "Seebeck coefficient against doping and temperature", "of": {"carriers": "holes"}, "method": {"name": "Boltzmann equation at a constant relaxation time, on HSE06's bands with spin–orbit coupling, as our own script fitted them to its levels and r²SCAN's", "program": "The DFT code and BoltzTraP2 26.3.1", "known_error": "In our only tests with gaps over 1 eV in r²SCAN, on three oxides and TiCoSb, whose gaps reach 2.2 eV, it fell short of all 14 measured coefficients, typically by a third."}, "notes": ["BoltzTraP2 interpolated the bands from 331 k-points that symmetry leaves distinct, and misses further points near the edges by about 1 meV.", "Each mass is that of one parabolic band with as many holes and the same conductivity or Seebeck coefficient.", "The values without an axis are for grains of all orientations side by side. In so low a symmetry the axes are the conductivity's principal ones, which are found anew at each doping and temperature.", "While one sign of carrier conducts, the coefficient depends on how the relaxation time changes with energy, and not on its length. The second set of values has scattering in proportion to the density of states, which in doped crystals missed measurements by more, nearly always falling short, and sometimes had the wrong sign.", "Doping only moves the Fermi level in the static crystal's bands, which is crude at 10²¹ per cm³. Phonon drag and polarons are left out, and whether the crystal can be so doped or so heated isn't calculated.", "The remaining notes are on the crystal's structure and ground state.", "r²SCAN puts Cu's and Ag's filled d levels too high, so such a compound's gap is typically 1 to 2 eV too narrow, and can close."], "caution": "Some of these results are doubtful; see the notes after them.", "structure": {"cell": {"a": 3.437, "b": 6.645, "c": 7.071, "alpha": 94.15, "beta": 100.74, "gamma": 92.84}, "sites": [["Ag", "1a", 0, 0, 0], ["Ag", "1a", -0.1061, 0.3175, 0.67], ["Ag", "1a", 0.5626, 0.6066, 0.9673], ["Ag", "1a", 0.6394, 0.2778, 0.2509], ["Ca", "1a", 0.3336, 0.808, 0.514], ["F", "1a", -0.1791, 0.0037, 0.4287], ["F", "1a", 0.0619, 0.3574, 1.0188], ["F", "1a", 0.4541, 0.0646, 0.7659], ["F", "1a", 0.2067, 0.7574, 0.1833], ["F", "1a", 0.2684, 0.4583, 0.4538], ["F", "1a", 0.9, 0.7034, 0.7103]], "relaxed_in": "r²SCAN", "starting_structure": "a calculated one from the Alexandria database"}, "values": {"net_doping_per_cm3": [1e+18, 1e+19, 1e+20, 1e+21], "seebeck_coefficient_microvolt_per_K": {"300 K": [774, 575, 377, 179], "600 K": [815, 617, 418, 218], "900 K": [843, 645, 446, 247]}, "seebeck_coefficient_with_scattering_by_density_of_states_microvolt_per_K": {"300 K": [729, 530, 333, 142], "600 K": [795, 597, 398, 201], "900 K": [831, 633, 434, 236]}, "seebeck_coefficient_by_axis_microvolt_per_K": {"best conducting": {"300 K": [774, 575, 377, 178], "600 K": [810, 611, 413, 211], "900 K": [833, 634, 436, 235]}, "second": {"300 K": [772, 574, 376, 182], "600 K": [833, 635, 437, 239], "900 K": [874, 676, 477, 280]}, "third": {"300 K": [776, 577, 380, 186], "600 K": [849, 651, 453, 257], "900 K": [892, 694, 496, 299]}}, "conductivity_over_relaxation_time_1e18_per_ohm_m_s": {"300 K": [0.0033, 0.033, 0.33, 3.0], "600 K": [0.002, 0.02, 0.2, 1.8], "900 K": [0.0013, 0.013, 0.13, 1.3]}, "conductivity_over_relaxation_time_by_axis_1e18_per_ohm_m_s": {"best conducting": {"300 K": [0.0082, 0.082, 0.82, 7.5], "600 K": [0.0048, 0.048, 0.48, 4.4], "900 K": [0.0032, 0.032, 0.31, 2.9]}, "second": {"300 K": [0.0011, 0.011, 0.11, 0.99], "600 K": [0.0007, 0.007, 0.069, 0.65], "900 K": [0.00053, 0.0053, 0.053, 0.51]}, "third": {"300 K": [0.00063, 0.0063, 0.062, 0.57], "600 K": [0.00043, 0.0043, 0.043, 0.41], "900 K": [0.00036, 0.0036, 0.035, 0.35]}}, "fermi_level_below_the_valence_band_top_eV": {"300 K": [-0.18, -0.12, -0.06, 0.01], "600 K": [-0.41, -0.29, -0.17, -0.05], "900 K": [-0.66, -0.48, -0.3, -0.12]}, "conductivity_mass_in_electron_masses": {"300 K": [8.5, 8.5, 8.6, 9.3], "600 K": [14, 14, 14, 15], "900 K": [21, 21, 21, 22]}, "seebeck_mass_in_electron_masses": {"300 K": [8.8, 8.8, 8.7, 8.0], "600 K": [6.1, 6.0, 6.0, 5.6], "900 K": [5.0, 5.0, 5.0, 4.8]}, "highest_power_factor_over_relaxation_time_1e10_W_per_m_K2_s": {"300 K": 9.7, "600 K": 8.7, "900 K": 7.7}, "doping_at_that_power_factor_per_cm3": {"300 K": 9e+20, "600 K": 1e+21, "900 K": 1e+21}, "seebeck_coefficient_at_that_power_factor_microvolt_per_K": {"300 K": 189, "600 K": 218, "900 K": 247}, "gap_of_these_bands_eV": 2.35}, "ground_state": {"method": "r²SCAN", "program": "dft", "energy_above_hull_meV_per_atom": 52, "magnetic_order": "none"}, "notes_on_the_results": {"notes": ["The holes are so heavy that they may hop rather than move in bands, which the calculation assumes.", "The bands are r²SCAN's, corrected by a fit to HSE06's own levels at 48 k-points. Near the edges the fit misses a point that is left out of it by about 4 meV, on average.", "The bands have a gap of 2.35 eV, against a gap of 1.04 eV in r²SCAN with spin–orbit coupling.", "Within 0.3 eV of their top, the valence bands have maxima at the zone-boundary point k = (0, 0, 0.5) (one valley), at the zone-boundary point k = (0.5, 0, −0.5) (one valley, in one spin–orbit branch, 0.07 eV lower), at a point near k = (−0.37, 0.3, 0.35) (2 valleys, in one spin–orbit branch, 0.14 eV lower), at a point near k = (−0.32, 0.3, 0.23) (2 valleys, in one spin–orbit branch, 0.20 eV lower) and further off at other points. Here k is in the reciprocal axes of the conventional cell. Valleys with a barrier of under 15 meV between them count as one. Where the coupling parts the spins, a valley that is named for a point may lie beside it.", "The highest power factor is sought among the dopings of 10¹⁷ to 10²¹ per cm³ that give the coefficient the carriers' own sign, and leave the Fermi level within 0.5 eV of the gap. At 600 and 900 K it is still rising at one of those limits.", "The remaining notes are on the crystal's structure and ground state.", "The crystal's relaxation moved far from the starting structure."]}, "run_times": {"this_property": ["r²SCAN+SOC single point with band energies, 7 runs (11 atoms, 72 k-points): from 24 s (bands at 45 k-points) to 61 s (bands at 75 k-points) on 16 vCPUs (Intel Xeon), summing to 4.4 min.", "Gaussian-process model of a hybrid's correction to the bands, 3 runs: 2 s each on 4 vCPUs (Intel Xeon), summing to 6 s.", "HSE06+SOC single point with band energies, 2 runs (11 atoms, 32 k-points, light settings): 2.0 min (bands at 12 k-points) and 3.7 min (bands at 18 k-points) on 16 vCPUs (Intel Xeon).", "BoltzTraP2, band interpolation and Boltzmann transport (11 atoms, 26 bands, 331 irreducible k-points): 14 s on 4 vCPUs (Intel Xeon).", "BoltzTraP2, band interpolation and search for valleys (11 atoms, 26 bands, 331 irreducible k-points): 6 s on 4 vCPUs (Intel Xeon).", "Together these used 2.7 vCPU-hours."]}}